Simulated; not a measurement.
{"formula": "C17H15CdNO6", "space_group": "C2/c", "property": "effective masses", "method": {"name": "r²SCAN+rVV10 without spin–orbit coupling or phonons, as the bare bands' conductivity masses, averaged over each edge's carriers at 300 K", "program": "The DFT code and BoltzTraP2 26.3.1"}, "notes": ["A carrier's mass is the harmonic mean over directions.", "The distance to the next band is the least at one k-point, among the states within 0.1 eV of the edge.", "A density-of-states mass gives the effective density of states at 300 K, and can lie under the conductivity mass where a band isn't parabolic.", "Values are capped at 50 mₑ. A heavier mass is only rough, and the interpolation's noise can make it far too light.", "Coordinates of k are in the reciprocal axes of the conventional cell.", "The remaining notes are on the crystal's structure and ground state.", "The gap in r²SCAN+rVV10 is typically 20 to 30% too narrow, by our tests."], "caution": "Some of these results are doubtful; see the notes after them.", "values": {"electron_mass_mₑ": 26, "electron_masses_by_direction_mₑ": {"along c": 10, "along b": "over 50", "normal to the bc plane": "over 50"}, "electron_density_of_states_mass_mₑ": 17, "effective_density_of_conduction_states_at_300_K_per_cm3": 1.8e+21, "conduction_bottom_at": "near k = (0.08, 0.08, −0.45)", "distance_to_the_next_conduction_band_eV": 0.0, "hole_mass_mₑ": 22, "hole_masses_by_direction_mₑ": {"at 5° from a": 8.1, "at 5° from the normal to the ab plane": "over 50", "along b": "over 50"}, "hole_density_of_states_mass_mₑ": 16, "effective_density_of_valence_states_at_300_K_per_cm3": 1.6e+21, "valence_top_at": "Γ", "distance_to_the_next_valence_band_eV": 0.0}, "structure": {"cell": {"a": 10.053, "b": 20.693, "c": 7.569, "beta": 107.81}, "sites": [["N", "4e", 0, 0.2457, 0.25], ["H", "4e", 0, 0.8518, 0.25], ["H", "8f", 0.0226, 0.256, 0.5958], ["H", "8f", 0.0243, 0.453, 0.5953], ["H", "8f", 0.1355, 0.4135, 0.9135], ["H", "8f", 0.1364, 0.2963, 0.9134], ["H", "8f", 0.2048, 0.0295, 0.2151], ["H", "8f", 0.2142, 0.2413, 0.3188], ["H", "8f", 0.2253, 0.1223, 0.3326], ["Cd", "4e", 0, 0.3556, 0.25], ["C", "4e", 0, 0.0396, 0.25], ["C", "4e", 0, 0.1105, 0.25], ["C", "4e", 0, 0.9041, 0.25], ["C", "8f", 0.0213, 0.4118, 0.8545], ["C", "8f", 0.0222, 0.2976, 0.8542], ["C", "8f", 0.1146, 0.0051, 0.2326], ["C", "8f", 0.1157, 0.0621, 0.7342], ["C", "8f", 0.12, 0.2124, 0.2893], ["C", "8f", 0.1244, 0.1458, 0.2925], ["C", "8f", 0.2428, 0.0969, 0.7223], ["O", "8f", 0.0298, 0.3545, 0.5799], ["O", "8f", 0.1619, 0.4363, 0.3128], ["O", "8f", 0.2464, 0.3433, 0.2469]], "relaxed_in": "r²SCAN+rVV10", "starting_structure": "a measured one from the Crystallography Open Database"}, "ground_state": {"method": "r²SCAN+rVV10", "program": "dft", "energy_above_hull_meV_per_atom": 193, "magnetic_order": "none"}, "notes_on_the_results": {"notes": ["Electrons, whose edge lies at a point near k = (0.08, 0.08, −0.45): 10.4 mₑ along c, 91 along b and 150 normal to the bc plane, with a harmonic mean of 26.4. Their density-of-states mass, with all bands and valleys, is 17.4 mₑ. Two bands meet at the edge, to within 5 meV.", "The valence band comes within 0.02 eV of its top at a point near k = (0.08, 0.08, −0.45) too.", "Holes, whose edge lies at Γ: 8.14 mₑ at 5° from a, 180 at 5° from the normal to the ab plane and 200 along b, with a harmonic mean of 22.5. Their band comes within 0.02 eV of that edge at a point near k = (0.08, 0.08, −0.45), where the gap counts as direct. Their density-of-states mass, with all bands and valleys, is 16.1 mₑ. At the edge's own wavevector, the next band lies 0.03 eV lower. Among the states within 0.1 eV of the edge, that vertical distance falls to zero.", "HSE06 puts the conduction bottom at zone-boundary point k = (0, 0, 0.5), so the electrons' masses may differ from these.", "HSE06 puts the valence top at zone-boundary point k = (0, 1, 0), so the holes' masses may differ from these.", "A check of the slopes at some points suggests that the interpolation makes the holes about 11% too heavy."], "on_the_method": {"known_error": "We have no test on bands as narrow as its electrons' and holes', whose masses depend strongly on the functional, and whose real carriers often hop as small polarons."}}, "run_times": {"this_property": ["r²SCAN+rVV10 single point with band energies, 5 runs (80 atoms, 20 k-points): from 13 s (bands at 2 k-points) to 93 s (bands at 320 k-points) on 16 vCPUs (AMD EPYC), summing to 4.4 min.", "BoltzTraP2, band interpolation and Boltzmann transport (80 atoms, 11 bands, 117 irreducible k-points): 4 s on 4 vCPUs (AMD EPYC).", "Together these used 70 vCPU-minutes."]}}